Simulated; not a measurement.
{"formula": "Mg4P6N12S", "space_group": "I-43m", "property": "point defect", "of": {"defect": "O on N's site"}, "method": {"name": "r²SCAN supercell at one k-point, searched from several starting structures in PBEsol, relaxed in VASP, given its energies by single points in our DFT code, corrected for its size, and set against HSE06's band edges", "program": "VASP 6.6.1 for the supercells' structures, with our DFT code for their energies, our DFT code for the band edges and the permittivity, and pydefect 0.10.1 for the correction", "known_error": "Twenty donors' levels were 0.15 eV from measured ones on average, but the seven deeper than 0.1 eV were 0.4 off and the worst 1.4; formation energies were 0.5 eV off for Schottky and Frenkel pairs, nearly all in halides, and a like calculation of neutral oxygen vacancies was 0.8 eV off. All those tests but the oxygen vacancies' had VASP's energies for the supercells, and not our DFT code's. The cells weren't relaxed again in our DFT code, which would usually change the energies only slightly."}, "notes": ["Charges from +1 to −1 were calculated, in a supercell of 92 atoms whose images lie 11.7 Å apart. There, at one mean-value k-point, away from Γ, VASP relaxed eleven defect structures with PBEsol, and then, with r²SCAN, the best at each charge that the defect held. A relaxation stops, often at its first step in the second functional, once it is predicted to gain under 4 meV more in the first or 8 meV in the second, and that gain is counted. One that runs out of steps may have up to 50 meV left. The size correction (after Kumagai and Oba) uses a static permittivity of 7.4.", "The remaining notes are on the crystal's structure and ground state.", "The gap in r²SCAN is typically 20 to 30% too narrow, by our tests."], "caution": "Some of these results are doubtful; see the notes after them.", "structure": {"cell": {"a": 8.285}, "sites": [["Mg", "8c", 0.1713, 0.1713, 0.1713], ["P", "12d", 0.25, 0.5, 0], ["N", "24g", 0.1428, 0.1428, 0.4173], ["S", "2a", 0, 0, 0]], "relaxed_in": "r²SCAN", "starting_structure": "a measured one from the Crystallography Open Database"}, "values": {"host_band_gap_eV": 6.35, "stable_charges": [1, -1], "transition_levels": [{"charges": "+1/-1", "above_valence_band_eV": 4.05, "below_conduction_band_eV": 2.3}], "formation_energy_with_fermi_level_at_valence_band_top_eV": {"+1": -1.69, "0": 2.87, "-1": 6.42}, "formation_energy_with_fermi_level_in_mid_gap_eV": 1.49, "growth_for_these_energies": {"favours_the_defect": "most", "chemical_potentials_from_elements_at_0_K_eV": {"O": -3.67, "N": -1.03}, "in_equilibrium_with": ["N₂ gas at 1000 K and 1 bar", "elemental P", "solid MgS from the Materials Project", "solid Mg₃(PO₄)₂ from the Materials Project"]}}, "ground_state": {"method": "r²SCAN", "program": "our DFT code", "energy_above_hull_meV_per_atom": 0, "magnetic_order": "none"}, "notes_on_the_results": {"notes": ["Aligned by the mean electrostatic potential, HSE06's valence-band top lies 0.66 eV below r²SCAN's, and its conduction-band bottom 0.17 eV above r²SCAN's, whose gap is 5.52 eV with the supercell's settings. Unless it is said below, a deep level stays put while those edges move, so its depth changes by that edge's shift.", "The formation energies and levels are from single points in our DFT code with r²SCAN, at the same k-point, on the structures that VASP relaxed: the perfect cell's and the defect's at charges of +1, 0 and −1. The elements' energies are our DFT code's too, as the chemical potentials are. The structures, the spins and the orbitals that decide which states count are VASP's. So are r²SCAN's own gap and band edges above.", "The level (+1/−1) takes more than one electron at once (negative U), and there the charge 0 lies 0.50 eV higher.", "At a charge of +1, it has 2 P at 1.68 Å and 1 Mg at 2.16 Å, where N had 2 P at 1.63 Å and 1 Mg at 2.07 Å. At a charge of −1, it has 1 P at 1.51 Å and 1 Mg at 1.92 Å, where N had 2 P at 1.63 Å and 1 Mg at 2.07 Å (of which 1 P is now 2.93 Å away), and lies 0.3 Å off the site, and one P atom has moved 1.1 Å away from the defect's site.", "N₂ and O₂ are taken as no richer than at 1000 K and 1 bar, and all else is at 0 K. With the Fermi level less than 1.69 eV above the valence-band top its energy is below zero, so it would form until it had pushed the Fermi level back.", "Only the nearest neighbours are listed, so longer bonds may be left out. HSE06 often makes so wide a gap too narrow, by a few tenths of an eV or, in the widest, by over 2 eV, so levels may lie further from one edge or both than is given, and one just inside the true gap may be missed. The edges' error also passes into the formation energies of charged states, and of those with a shallow or localised carrier."]}, "run_times": {"this_property": ["Our DFT code, r²SCAN single point, 5 runs: from 11 s (23 atoms, 32 k-points) to 55 s (92 atoms, 1 k-point, spin-polarised) on 4 vCPUs, summing to 2.4 min.", "Our DFT code, HSE06 single point with band energies (23 atoms, 3×3×3 k-mesh, bands at 2 k-points): 33 s on 16 vCPUs (AMD EPYC).", "Our DFT code, r²SCAN single point with band energies (23 atoms, 4×4×4 k-mesh, bands at 4 k-points): 13 s on 4 vCPUs (AMD EPYC).", "Our DFT code, r²SCAN DFPT Γ-point phonons, permittivity and Born charges with their ground state (23 atoms, 32 k-points, further k-points of its own for the field's response): 92 s on 16 vCPUs (Intel Xeon).", "pydefect, finite-size charge corrections, 11 runs: 2 to 4 s each on 4 vCPUs, summing to 25 s.", "Its runs, timed or not, include those on the perfect crystal, and any on an element, but not those behind its hull of competing phases."]}}